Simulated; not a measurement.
{"series": "A film of a polar (Pca2₁) fluorite-type crystal (001), 8 cation planes thick, at the polar bulk's lattice, between Pd(111) electrodes", "what_changes": "the film", "about": "These values are gathered from the members' own records, and the series may have further members that aren't given here. A pair of members is compared in the methods that have both. The methods disagree on it if two put it in opposite orders, each by more than any stated margin, and it's otherwise too close to tell if one is within that margin. Signs are counted likewise. A percentage is null where the mean size is within the margin. Agreement between methods doesn't show that they're right.", "quantities": [{"quantity": "the electron barrier at the top electrode, with the polarisation pointing towards it, with HSE06's band edges, in eV", "methods_and_checks": ["Each is a shorted, periodic stack at 0 K, relaxed in r²SCAN+rVV10 in VASP from one domain, with interfaces that the learned potential PET-MAD proposed. The other methods are single points on that structure. The electrodes are strained onto the film, by amounts and in cells that can differ between members. An alloy is one ordered arrangement. A stack with an electrode of pure Fe, Co or Ni has collinear spin, and any other has no spin, even if it's magnetic. A barrier is the distance from the Fermi level to the film's band edge, extrapolated to its outermost cations along the straight line of the electrostatic potential at its middle's atoms, whose slope is the field. In a polar (001) fluorite that line is fitted with a tail from each face, which falls to 31% a plane, so its field is the one that the middle would have without the faces' distortions. The values with HSE06's edges are r²SCAN+rVV10's, moved by HSE06's shift of the edge in the film's bulk, so for one bulk their changes are r²SCAN+rVV10's own. These ideal interfaces miss our marks against measured ones, which are rough, oxidised and full of defects. Our 52 barriers with HSE06's edges are a mean of 0.6 eV (28%) off, counting three that we couldn't calculate as wholly wrong, and their changes between electrodes 0.47 eV (94%), with 71% of signs right. In GaN the Fermi level always came out too near the valence band, by up to 1.2 eV. In our own tests, HSE06 in the whole stack differed from its edges alone by a mean of 0.15 eV, and by up to 0.7 (25%). An electrode twice as thick moved two stacks' barriers by up to 0.07 eV (3%), and Quantum ESPRESSO matched VASP's PBEsol barriers to a mean of 0.01 eV (under 1%). Faces of nearly the same energy can have very different barriers, and the search can miss a lower one. Between HfO₂, Hf₀.₅Zr₀.₅O₂ and ZrO₂ on one electrode, beyond the usual shift between those films, 30% of the barriers differed by over 0.25 eV (14% of their mean), and the worst by 2.5 eV, which can reverse the change on switching. So such a difference may come from the face that was found, and not from the film or electrode."], "members": [{"member": "HfO₂", "note": "Its cell has 26 Å², with an electrode strained by up to 5%. It has doubts on a distorted electrode and spin.", "HSE06's edges on r²SCAN+rVV10's line-up": 3.85}, {"member": "Hf₀.₅Zr₀.₅O₂", "note": "Its cell has 26 Å², with an electrode strained by up to 5%.", "HSE06's edges on r²SCAN+rVV10's line-up": 3.43}, {"member": "ZrO₂", "note": "Its cell has 27 Å², with an electrode strained by up to 6%.", "HSE06's edges on r²SCAN+rVV10's line-up": 3.24}]}, {"quantity": "the electron barrier at the top electrode, with the polarisation pointing towards it, in eV", "methods_and_checks": ["Each is a shorted, periodic stack at 0 K, relaxed in r²SCAN+rVV10 in VASP from one domain, with interfaces that the learned potential PET-MAD proposed. The other methods are single points on that structure. The electrodes are strained onto the film, by amounts and in cells that can differ between members. An alloy is one ordered arrangement. A stack with an electrode of pure Fe, Co or Ni has collinear spin, and any other has no spin, even if it's magnetic. A barrier is the distance from the Fermi level to the film's band edge, extrapolated to its outermost cations along the straight line of the electrostatic potential at its middle's atoms, whose slope is the field. In a polar (001) fluorite that line is fitted with a tail from each face, which falls to 31% a plane, so its field is the one that the middle would have without the faces' distortions. These ideal interfaces miss our marks against measured ones, which are rough, oxidised and full of defects. Our 52 barriers with HSE06's edges are a mean of 0.6 eV (28%) off, counting three that we couldn't calculate as wholly wrong, and their changes between electrodes 0.47 eV (94%), with 71% of signs right. In GaN the Fermi level always came out too near the valence band, by up to 1.2 eV. In our own tests, HSE06 in the whole stack differed from its edges alone by a mean of 0.15 eV, and by up to 0.7 (25%). An electrode twice as thick moved two stacks' barriers by up to 0.07 eV (3%), and Quantum ESPRESSO matched VASP's PBEsol barriers to a mean of 0.01 eV (under 1%). Faces of nearly the same energy can have very different barriers, and the search can miss a lower one. Between HfO₂, Hf₀.₅Zr₀.₅O₂ and ZrO₂ on one electrode, beyond the usual shift between those films, 30% of the barriers differed by over 0.25 eV (14% of their mean), and the worst by 2.5 eV, which can reverse the change on switching. So such a difference may come from the face that was found, and not from the film or electrode."], "members": [{"member": "HfO₂", "note": "Its cell has 26 Å², with an electrode strained by up to 5%. It has doubts on a distorted electrode and spin.", "r²SCAN+rVV10": 3.42, "PBEsol": 3.07, "LDA": 3.0, "RPBE": 3.21, "TASK": 4.04}, {"member": "Hf₀.₅Zr₀.₅O₂", "note": "Its cell has 26 Å², with an electrode strained by up to 5%.", "r²SCAN+rVV10": 3.01, "PBEsol": 2.69, "LDA": 2.64, "RPBE": 2.75, "TASK": 3.47}, {"member": "ZrO₂", "note": "Its cell has 27 Å², with an electrode strained by up to 6%.", "r²SCAN+rVV10": 2.83, "PBEsol": 2.52, "LDA": 2.48, "RPBE": 2.56, "TASK": 3.25}], "agreement": {"margin": 0.05, "all methods": {"on_each_member's_sign": {"agree": 3, "disagree": 0}, "on_each_pair's_order": {"agree": 3, "disagree": 0}}, "PBEsol against r²SCAN+rVV10": {"on_each_member's_sign": {"agree": 3, "disagree": 0}, "on_each_pair's_order": {"agree": 3, "disagree": 0}, "mean_difference": -0.327, "mean_absolute_difference_as_percent_of_the_mean_size": 10.6, "mean_absolute_difference_in_changes_between_members_as_percent_of_their_mean_size": 6.8}, "LDA against r²SCAN+rVV10": {"on_each_member's_sign": {"agree": 3, "disagree": 0}, "on_each_pair's_order": {"agree": 3, "disagree": 0}, "mean_difference": -0.38, "mean_absolute_difference_as_percent_of_the_mean_size": 12.3, "mean_absolute_difference_in_changes_between_members_as_percent_of_their_mean_size": 11.9}, "RPBE against r²SCAN+rVV10": {"on_each_member's_sign": {"agree": 3, "disagree": 0}, "on_each_pair's_order": {"agree": 3, "disagree": 0}, "mean_difference": -0.247, "mean_absolute_difference_as_percent_of_the_mean_size": 8.0, "mean_absolute_difference_in_changes_between_members_as_percent_of_their_mean_size": 10.2}, "TASK against r²SCAN+rVV10": {"on_each_member's_sign": {"agree": 3, "disagree": 0}, "on_each_pair's_order": {"agree": 3, "disagree": 0}, "mean_difference": 0.5, "mean_absolute_difference_as_percent_of_the_mean_size": 16.2, "mean_absolute_difference_in_changes_between_members_as_percent_of_their_mean_size": 33.9}}}, {"quantity": "the electron barrier at the top electrode, with the polarisation pointing away from it, with HSE06's band edges, in eV", "methods_and_checks": ["Each is a shorted, periodic stack at 0 K, relaxed in r²SCAN+rVV10 in VASP from one domain, with interfaces that the learned potential PET-MAD proposed. The other methods are single points on that structure. The electrodes are strained onto the film, by amounts and in cells that can differ between members. An alloy is one ordered arrangement. A stack with an electrode of pure Fe, Co or Ni has collinear spin, and any other has no spin, even if it's magnetic. A barrier is the distance from the Fermi level to the film's band edge, extrapolated to its outermost cations along the straight line of the electrostatic potential at its middle's atoms, whose slope is the field. In a polar (001) fluorite that line is fitted with a tail from each face, which falls to 31% a plane, so its field is the one that the middle would have without the faces' distortions. The values with HSE06's edges are r²SCAN+rVV10's, moved by HSE06's shift of the edge in the film's bulk, so for one bulk their changes are r²SCAN+rVV10's own. These ideal interfaces miss our marks against measured ones, which are rough, oxidised and full of defects. Our 52 barriers with HSE06's edges are a mean of 0.6 eV (28%) off, counting three that we couldn't calculate as wholly wrong, and their changes between electrodes 0.47 eV (94%), with 71% of signs right. In GaN the Fermi level always came out too near the valence band, by up to 1.2 eV. In our own tests, HSE06 in the whole stack differed from its edges alone by a mean of 0.15 eV, and by up to 0.7 (25%). An electrode twice as thick moved two stacks' barriers by up to 0.07 eV (3%), and Quantum ESPRESSO matched VASP's PBEsol barriers to a mean of 0.01 eV (under 1%). Faces of nearly the same energy can have very different barriers, and the search can miss a lower one. Between HfO₂, Hf₀.₅Zr₀.₅O₂ and ZrO₂ on one electrode, beyond the usual shift between those films, 30% of the barriers differed by over 0.25 eV (14% of their mean), and the worst by 2.5 eV, which can reverse the change on switching. So such a difference may come from the face that was found, and not from the film or electrode."], "members": [{"member": "HfO₂", "note": "Its cell has 26 Å², with an electrode strained by up to 5%. It has doubts on a distorted electrode and spin.", "HSE06's edges on r²SCAN+rVV10's line-up": 3.1}, {"member": "Hf₀.₅Zr₀.₅O₂", "note": "Its cell has 26 Å², with an electrode strained by up to 5%.", "HSE06's edges on r²SCAN+rVV10's line-up": 2.77}, {"member": "ZrO₂", "note": "Its cell has 27 Å², with an electrode strained by up to 6%.", "HSE06's edges on r²SCAN+rVV10's line-up": 2.56}]}, {"quantity": "the electron barrier at the top electrode, with the polarisation pointing away from it, in eV", "methods_and_checks": ["Each is a shorted, periodic stack at 0 K, relaxed in r²SCAN+rVV10 in VASP from one domain, with interfaces that the learned potential PET-MAD proposed. The other methods are single points on that structure. The electrodes are strained onto the film, by amounts and in cells that can differ between members. An alloy is one ordered arrangement. A stack with an electrode of pure Fe, Co or Ni has collinear spin, and any other has no spin, even if it's magnetic. A barrier is the distance from the Fermi level to the film's band edge, extrapolated to its outermost cations along the straight line of the electrostatic potential at its middle's atoms, whose slope is the field. In a polar (001) fluorite that line is fitted with a tail from each face, which falls to 31% a plane, so its field is the one that the middle would have without the faces' distortions. These ideal interfaces miss our marks against measured ones, which are rough, oxidised and full of defects. Our 52 barriers with HSE06's edges are a mean of 0.6 eV (28%) off, counting three that we couldn't calculate as wholly wrong, and their changes between electrodes 0.47 eV (94%), with 71% of signs right. In GaN the Fermi level always came out too near the valence band, by up to 1.2 eV. In our own tests, HSE06 in the whole stack differed from its edges alone by a mean of 0.15 eV, and by up to 0.7 (25%). An electrode twice as thick moved two stacks' barriers by up to 0.07 eV (3%), and Quantum ESPRESSO matched VASP's PBEsol barriers to a mean of 0.01 eV (under 1%). Faces of nearly the same energy can have very different barriers, and the search can miss a lower one. Between HfO₂, Hf₀.₅Zr₀.₅O₂ and ZrO₂ on one electrode, beyond the usual shift between those films, 30% of the barriers differed by over 0.25 eV (14% of their mean), and the worst by 2.5 eV, which can reverse the change on switching. So such a difference may come from the face that was found, and not from the film or electrode."], "members": [{"member": "HfO₂", "note": "Its cell has 26 Å², with an electrode strained by up to 5%. It has doubts on a distorted electrode and spin.", "r²SCAN+rVV10": 2.68, "PBEsol": 2.36, "LDA": 2.3, "RPBE": 2.5, "TASK": 3.26}, {"member": "Hf₀.₅Zr₀.₅O₂", "note": "Its cell has 26 Å², with an electrode strained by up to 5%.", "r²SCAN+rVV10": 2.35, "PBEsol": 2.06, "LDA": 2.02, "RPBE": 2.12, "TASK": 2.77}, {"member": "ZrO₂", "note": "Its cell has 27 Å², with an electrode strained by up to 6%.", "r²SCAN+rVV10": 2.15, "PBEsol": 1.87, "LDA": 1.84, "RPBE": 1.92, "TASK": 2.55}], "agreement": {"margin": 0.05, "all methods": {"on_each_member's_sign": {"agree": 3, "disagree": 0}, "on_each_pair's_order": {"agree": 3, "disagree": 0}}, "PBEsol against r²SCAN+rVV10": {"on_each_member's_sign": {"agree": 3, "disagree": 0}, "on_each_pair's_order": {"agree": 3, "disagree": 0}, "mean_difference": -0.297, "mean_absolute_difference_as_percent_of_the_mean_size": 12.4, "mean_absolute_difference_in_changes_between_members_as_percent_of_their_mean_size": 7.5}, "LDA against r²SCAN+rVV10": {"on_each_member's_sign": {"agree": 3, "disagree": 0}, "on_each_pair's_order": {"agree": 3, "disagree": 0}, "mean_difference": -0.34, "mean_absolute_difference_as_percent_of_the_mean_size": 14.2, "mean_absolute_difference_in_changes_between_members_as_percent_of_their_mean_size": 13.2}, "RPBE against r²SCAN+rVV10": {"on_each_member's_sign": {"agree": 3, "disagree": 0}, "on_each_pair's_order": {"agree": 3, "disagree": 0}, "mean_difference": -0.213, "mean_absolute_difference_as_percent_of_the_mean_size": 8.9, "mean_absolute_difference_in_changes_between_members_as_percent_of_their_mean_size": 9.4}, "TASK against r²SCAN+rVV10": {"on_each_member's_sign": {"agree": 3, "disagree": 0}, "on_each_pair's_order": {"agree": 3, "disagree": 0}, "mean_difference": 0.467, "mean_absolute_difference_as_percent_of_the_mean_size": 19.5, "mean_absolute_difference_in_changes_between_members_as_percent_of_their_mean_size": 34.0}}}, {"quantity": "the upward polarisation in the film's middle, as a share of the bulk's at the same strain, after relaxing from the upward state", "methods_and_checks": ["Each is a shorted, periodic stack at 0 K, relaxed in r²SCAN+rVV10 in VASP from one domain, with interfaces that the learned potential PET-MAD proposed. The other methods are single points on that structure. The electrodes are strained onto the film, by amounts and in cells that can differ between members. An alloy is one ordered arrangement. A stack with an electrode of pure Fe, Co or Ni has collinear spin, and any other has no spin, even if it's magnetic. The barriers' changes on switching also miss our mark. Eight are a mean of 0.7 eV (130%) from measured ones, which is worse than guessing no change. SrRuO₃'s screening length on BaTiO₃ is 2.1 and 3.4 times two measured ones. An electrode twice as thick moved two stacks' changes by 0.05 eV (14 and 10%). Faces of nearly the same energy can have very different barriers, and the search can miss a lower one. Between HfO₂, Hf₀.₅Zr₀.₅O₂ and ZrO₂ on one electrode, beyond the usual shift between those films, 30% of the barriers differed by over 0.25 eV (14% of their mean), and the worst by 2.5 eV, which can reverse the change on switching. So such a difference may come from the face that was found, and not from the film or electrode."], "members": [{"member": "HfO₂", "note": "Its cell has 26 Å², with an electrode strained by up to 5%. It has doubts on a distorted electrode and spin.", "r²SCAN+rVV10": 1.11}, {"member": "Hf₀.₅Zr₀.₅O₂", "note": "Its cell has 26 Å², with an electrode strained by up to 5%.", "r²SCAN+rVV10": 1.11}, {"member": "ZrO₂", "note": "Its cell has 27 Å², with an electrode strained by up to 6%.", "r²SCAN+rVV10": 1.12}]}, {"quantity": "the top electrode's electron barrier with the polarisation pointing away from it, less that with it pointing towards it, in eV", "methods_and_checks": ["Each is a shorted, periodic stack at 0 K, relaxed in r²SCAN+rVV10 in VASP from one domain, with interfaces that the learned potential PET-MAD proposed. The other methods are single points on that structure. The electrodes are strained onto the film, by amounts and in cells that can differ between members. An alloy is one ordered arrangement. A stack with an electrode of pure Fe, Co or Ni has collinear spin, and any other has no spin, even if it's magnetic. A barrier is the distance from the Fermi level to the film's band edge, extrapolated to its outermost cations along the straight line of the electrostatic potential at its middle's atoms, whose slope is the field. In a polar (001) fluorite that line is fitted with a tail from each face, which falls to 31% a plane, so its field is the one that the middle would have without the faces' distortions. A cubic electrode on a perovskite starts from one registry in both polarities, and otherwise each polarity has its own lowest interfaces. A change in their bonding can outweigh the imperfect screening, and reverse the sign. The barriers' changes on switching also miss our mark. Eight are a mean of 0.7 eV (130%) from measured ones, which is worse than guessing no change. SrRuO₃'s screening length on BaTiO₃ is 2.1 and 3.4 times two measured ones. An electrode twice as thick moved two stacks' changes by 0.05 eV (14 and 10%). Faces of nearly the same energy can have very different barriers, and the search can miss a lower one. Between HfO₂, Hf₀.₅Zr₀.₅O₂ and ZrO₂ on one electrode, beyond the usual shift between those films, 30% of the barriers differed by over 0.25 eV (14% of their mean), and the worst by 2.5 eV, which can reverse the change on switching. So such a difference may come from the face that was found, and not from the film or electrode."], "members": [{"member": "HfO₂", "note": "Its cell has 26 Å², with an electrode strained by up to 5%. It has doubts on a distorted electrode and spin.", "r²SCAN+rVV10": -0.75, "PBEsol": -0.71, "LDA": -0.7, "RPBE": -0.7, "TASK": -0.78}, {"member": "Hf₀.₅Zr₀.₅O₂", "note": "Its cell has 26 Å², with an electrode strained by up to 5%.", "r²SCAN+rVV10": -0.65, "PBEsol": -0.63, "LDA": -0.62, "RPBE": -0.63, "TASK": -0.69}, {"member": "ZrO₂", "note": "Its cell has 27 Å², with an electrode strained by up to 6%.", "r²SCAN+rVV10": -0.68, "PBEsol": -0.65, "LDA": -0.64, "RPBE": -0.64, "TASK": -0.7}], "agreement": {"margin": 0.05, "all methods": {"on_each_member's_sign": {"agree": 3, "disagree": 0}, "on_each_pair's_order": {"agree": 2, "disagree": 0, "too_close_to_tell": 1}}, "PBEsol against r²SCAN+rVV10": {"on_each_member's_sign": {"agree": 3, "disagree": 0}, "on_each_pair's_order": {"agree": 2, "disagree": 0, "too_close_to_tell": 1}, "mean_difference": 0.03, "mean_absolute_difference_as_percent_of_the_mean_size": 4.3, "mean_absolute_difference_in_changes_between_members_as_percent_of_their_mean_size": 20.0}, "LDA against r²SCAN+rVV10": {"on_each_member's_sign": {"agree": 3, "disagree": 0}, "on_each_pair's_order": {"agree": 2, "disagree": 0, "too_close_to_tell": 1}, "mean_difference": 0.04, "mean_absolute_difference_as_percent_of_the_mean_size": 5.8, "mean_absolute_difference_in_changes_between_members_as_percent_of_their_mean_size": 20.0}, "RPBE against r²SCAN+rVV10": {"on_each_member's_sign": {"agree": 3, "disagree": 0}, "on_each_pair's_order": {"agree": 2, "disagree": 0, "too_close_to_tell": 1}, "mean_difference": 0.0367, "mean_absolute_difference_as_percent_of_the_mean_size": 5.3, "mean_absolute_difference_in_changes_between_members_as_percent_of_their_mean_size": 30.0}, "TASK against r²SCAN+rVV10": {"on_each_member's_sign": {"agree": 3, "disagree": 0}, "on_each_pair's_order": {"agree": 2, "disagree": 0, "too_close_to_tell": 1}, "mean_difference": -0.03, "mean_absolute_difference_as_percent_of_the_mean_size": 4.3, "mean_absolute_difference_in_changes_between_members_as_percent_of_their_mean_size": 20.0}}}, {"quantity": "the top electrode's effective screening length, in Å", "methods_and_checks": ["Each is a shorted, periodic stack at 0 K, relaxed in r²SCAN+rVV10 in VASP from one domain, with interfaces that the learned potential PET-MAD proposed. The other methods are single points on that structure. The electrodes are strained onto the film, by amounts and in cells that can differ between members. An alloy is one ordered arrangement. A stack with an electrode of pure Fe, Co or Ni has collinear spin, and any other has no spin, even if it's magnetic. A barrier is the distance from the Fermi level to the film's band edge, extrapolated to its outermost cations along the straight line of the electrostatic potential at its middle's atoms, whose slope is the field. In a polar (001) fluorite that line is fitted with a tail from each face, which falls to 31% a plane, so its field is the one that the middle would have without the faces' distortions. The effective screening length is ε₀ times the barrier's change on switching, over the displacement field's. A cubic electrode on a perovskite starts from one registry in both polarities, and otherwise each polarity has its own lowest interfaces. A change in their bonding can outweigh the imperfect screening, and reverse the sign. The barriers' changes on switching also miss our mark. Eight are a mean of 0.7 eV (130%) from measured ones, which is worse than guessing no change. SrRuO₃'s screening length on BaTiO₃ is 2.1 and 3.4 times two measured ones. An electrode twice as thick moved two stacks' changes by 0.05 eV (14 and 10%). Faces of nearly the same energy can have very different barriers, and the search can miss a lower one. Between HfO₂, Hf₀.₅Zr₀.₅O₂ and ZrO₂ on one electrode, beyond the usual shift between those films, 30% of the barriers differed by over 0.25 eV (14% of their mean), and the worst by 2.5 eV, which can reverse the change on switching. So such a difference may come from the face that was found, and not from the film or electrode."], "members": [{"member": "HfO₂", "note": "Its cell has 26 Å², with an electrode strained by up to 5%. It has doubts on a distorted electrode and spin.", "r²SCAN+rVV10": -0.053}, {"member": "Hf₀.₅Zr₀.₅O₂", "note": "Its cell has 26 Å², with an electrode strained by up to 5%.", "r²SCAN+rVV10": -0.046}, {"member": "ZrO₂", "note": "Its cell has 27 Å², with an electrode strained by up to 6%.", "r²SCAN+rVV10": -0.048}]}, {"quantity": "the field along the polarisation, in MV/cm", "methods_and_checks": ["Each is a shorted, periodic stack at 0 K, relaxed in r²SCAN+rVV10 in VASP from one domain, with interfaces that the learned potential PET-MAD proposed. The other methods are single points on that structure. The electrodes are strained onto the film, by amounts and in cells that can differ between members. An alloy is one ordered arrangement. A stack with an electrode of pure Fe, Co or Ni has collinear spin, and any other has no spin, even if it's magnetic. A barrier is the distance from the Fermi level to the film's band edge, extrapolated to its outermost cations along the straight line of the electrostatic potential at its middle's atoms, whose slope is the field. In a polar (001) fluorite that line is fitted with a tail from each face, which falls to 31% a plane, so its field is the one that the middle would have without the faces' distortions. A cubic electrode on a perovskite starts from one registry in both polarities, and otherwise each polarity has its own lowest interfaces. A change in their bonding can outweigh the imperfect screening, and reverse the sign. The barriers' changes on switching also miss our mark. Eight are a mean of 0.7 eV (130%) from measured ones, which is worse than guessing no change. SrRuO₃'s screening length on BaTiO₃ is 2.1 and 3.4 times two measured ones. An electrode twice as thick moved two stacks' changes by 0.05 eV (14 and 10%). Faces of nearly the same energy can have very different barriers, and the search can miss a lower one. Between HfO₂, Hf₀.₅Zr₀.₅O₂ and ZrO₂ on one electrode, beyond the usual shift between those films, 30% of the barriers differed by over 0.25 eV (14% of their mean), and the worst by 2.5 eV, which can reverse the change on switching. So such a difference may come from the face that was found, and not from the film or electrode."], "members": [{"member": "HfO₂", "note": "Its cell has 26 Å², with an electrode strained by up to 5%. It has doubts on a distorted electrode and spin.", "r²SCAN+rVV10": 4.3, "PBEsol": 4.06, "LDA": 3.99, "RPBE": 4.05, "TASK": 4.48}, {"member": "Hf₀.₅Zr₀.₅O₂", "note": "Its cell has 26 Å², with an electrode strained by up to 5%.", "r²SCAN+rVV10": 3.74, "PBEsol": 3.62, "LDA": 3.55, "RPBE": 3.59, "TASK": 3.97}, {"member": "ZrO₂", "note": "Its cell has 27 Å², with an electrode strained by up to 6%.", "r²SCAN+rVV10": 3.86, "PBEsol": 3.68, "LDA": 3.67, "RPBE": 3.65, "TASK": 4.01}], "agreement": {"margin": 0.3, "all methods": {"on_each_member's_sign": {"agree": 3, "disagree": 0}, "on_each_pair's_order": {"agree": 2, "disagree": 0, "too_close_to_tell": 1}}, "PBEsol against r²SCAN+rVV10": {"on_each_member's_sign": {"agree": 3, "disagree": 0}, "on_each_pair's_order": {"agree": 2, "disagree": 0, "too_close_to_tell": 1}, "mean_difference": -0.18, "mean_absolute_difference_as_percent_of_the_mean_size": 4.5, "mean_absolute_difference_in_changes_between_members_as_percent_of_their_mean_size": 21.4}, "LDA against r²SCAN+rVV10": {"on_each_member's_sign": {"agree": 3, "disagree": 0}, "on_each_pair's_order": {"agree": 2, "disagree": 0, "too_close_to_tell": 1}, "mean_difference": -0.23, "mean_absolute_difference_as_percent_of_the_mean_size": 5.8, "mean_absolute_difference_in_changes_between_members_as_percent_of_their_mean_size": 21.4}, "RPBE against r²SCAN+rVV10": {"on_each_member's_sign": {"agree": 3, "disagree": 0}, "on_each_pair's_order": {"agree": 2, "disagree": 0, "too_close_to_tell": 1}, "mean_difference": -0.203, "mean_absolute_difference_as_percent_of_the_mean_size": 5.1, "mean_absolute_difference_in_changes_between_members_as_percent_of_their_mean_size": 17.9}, "TASK against r²SCAN+rVV10": {"on_each_member's_sign": {"agree": 3, "disagree": 0}, "on_each_pair's_order": {"agree": 2, "disagree": 0, "too_close_to_tell": 1}, "mean_difference": 0.187, "mean_absolute_difference_as_percent_of_the_mean_size": 4.7, "mean_absolute_difference_in_changes_between_members_as_percent_of_their_mean_size": 14.3}}}, {"quantity": "the electron barrier with the polarisation pointing away from the electrode, where HSE06 was also run in the whole stack, in eV", "methods_and_checks": ["Each is a shorted, periodic stack at 0 K, relaxed in r²SCAN+rVV10 in VASP from one domain, with interfaces that the learned potential PET-MAD proposed. The other methods are single points on that structure. The electrodes are strained onto the film, by amounts and in cells that can differ between members. An alloy is one ordered arrangement. A stack with an electrode of pure Fe, Co or Ni has collinear spin, and any other has no spin, even if it's magnetic. A barrier is the distance from the Fermi level to the film's band edge, extrapolated to its outermost cations along the straight line of the electrostatic potential at its middle's atoms, whose slope is the field. In a polar (001) fluorite that line is fitted with a tail from each face, which falls to 31% a plane, so its field is the one that the middle would have without the faces' distortions. The values with HSE06's edges are r²SCAN+rVV10's, moved by HSE06's shift of the edge in the film's bulk, so for one bulk their changes are r²SCAN+rVV10's own. These ideal interfaces miss our marks against measured ones, which are rough, oxidised and full of defects. Our 52 barriers with HSE06's edges are a mean of 0.6 eV (28%) off, counting three that we couldn't calculate as wholly wrong, and their changes between electrodes 0.47 eV (94%), with 71% of signs right. In GaN the Fermi level always came out too near the valence band, by up to 1.2 eV. In our own tests, HSE06 in the whole stack differed from its edges alone by a mean of 0.15 eV, and by up to 0.7 (25%). An electrode twice as thick moved two stacks' barriers by up to 0.07 eV (3%), and Quantum ESPRESSO matched VASP's PBEsol barriers to a mean of 0.01 eV (under 1%). Faces of nearly the same energy can have very different barriers, and the search can miss a lower one. Between HfO₂, Hf₀.₅Zr₀.₅O₂ and ZrO₂ on one electrode, beyond the usual shift between those films, 30% of the barriers differed by over 0.25 eV (14% of their mean), and the worst by 2.5 eV, which can reverse the change on switching. So such a difference may come from the face that was found, and not from the film or electrode."], "members": [{"member": "HfO₂", "note": "Its cell has 26 Å², with an electrode strained by up to 5%. It has doubts on a distorted electrode and spin.", "HSE06's edges on r²SCAN+rVV10's line-up": 3.1, "HSE06 in the whole stack": 3.2}, {"member": "Hf₀.₅Zr₀.₅O₂", "note": "Its cell has 26 Å², with an electrode strained by up to 5%.", "HSE06's edges on r²SCAN+rVV10's line-up": 2.77, "HSE06 in the whole stack": 2.85}, {"member": "ZrO₂", "note": "Its cell has 27 Å², with an electrode strained by up to 6%.", "HSE06's edges on r²SCAN+rVV10's line-up": 2.56, "HSE06 in the whole stack": 2.65}], "agreement": {"margin": 0.05, "HSE06 in the whole stack against HSE06's edges on r²SCAN+rVV10's line-up": {"on_each_member's_sign": {"agree": 3, "disagree": 0}, "on_each_pair's_order": {"agree": 3, "disagree": 0}, "mean_difference": 0.09, "mean_absolute_difference_as_percent_of_the_mean_size": 3.2, "mean_absolute_difference_in_changes_between_members_as_percent_of_their_mean_size": 3.7}}}, {"quantity": "the electron barrier with the polarisation pointing towards the electrode, where HSE06 was also run in the whole stack, in eV", "methods_and_checks": ["Each is a shorted, periodic stack at 0 K, relaxed in r²SCAN+rVV10 in VASP from one domain, with interfaces that the learned potential PET-MAD proposed. The other methods are single points on that structure. The electrodes are strained onto the film, by amounts and in cells that can differ between members. An alloy is one ordered arrangement. A stack with an electrode of pure Fe, Co or Ni has collinear spin, and any other has no spin, even if it's magnetic. A barrier is the distance from the Fermi level to the film's band edge, extrapolated to its outermost cations along the straight line of the electrostatic potential at its middle's atoms, whose slope is the field. In a polar (001) fluorite that line is fitted with a tail from each face, which falls to 31% a plane, so its field is the one that the middle would have without the faces' distortions. The values with HSE06's edges are r²SCAN+rVV10's, moved by HSE06's shift of the edge in the film's bulk, so for one bulk their changes are r²SCAN+rVV10's own. These ideal interfaces miss our marks against measured ones, which are rough, oxidised and full of defects. Our 52 barriers with HSE06's edges are a mean of 0.6 eV (28%) off, counting three that we couldn't calculate as wholly wrong, and their changes between electrodes 0.47 eV (94%), with 71% of signs right. In GaN the Fermi level always came out too near the valence band, by up to 1.2 eV. In our own tests, HSE06 in the whole stack differed from its edges alone by a mean of 0.15 eV, and by up to 0.7 (25%). An electrode twice as thick moved two stacks' barriers by up to 0.07 eV (3%), and Quantum ESPRESSO matched VASP's PBEsol barriers to a mean of 0.01 eV (under 1%). Faces of nearly the same energy can have very different barriers, and the search can miss a lower one. Between HfO₂, Hf₀.₅Zr₀.₅O₂ and ZrO₂ on one electrode, beyond the usual shift between those films, 30% of the barriers differed by over 0.25 eV (14% of their mean), and the worst by 2.5 eV, which can reverse the change on switching. So such a difference may come from the face that was found, and not from the film or electrode."], "members": [{"member": "HfO₂", "note": "Its cell has 26 Å², with an electrode strained by up to 5%. It has doubts on a distorted electrode and spin.", "HSE06's edges on r²SCAN+rVV10's line-up": 3.85, "HSE06 in the whole stack": 3.96}, {"member": "Hf₀.₅Zr₀.₅O₂", "note": "Its cell has 26 Å², with an electrode strained by up to 5%.", "HSE06's edges on r²SCAN+rVV10's line-up": 3.43, "HSE06 in the whole stack": 3.53}, {"member": "ZrO₂", "note": "Its cell has 27 Å², with an electrode strained by up to 6%.", "HSE06's edges on r²SCAN+rVV10's line-up": 3.24, "HSE06 in the whole stack": 3.37}], "agreement": {"margin": 0.05, "HSE06 in the whole stack against HSE06's edges on r²SCAN+rVV10's line-up": {"on_each_member's_sign": {"agree": 3, "disagree": 0}, "on_each_pair's_order": {"agree": 3, "disagree": 0}, "mean_difference": 0.113, "mean_absolute_difference_as_percent_of_the_mean_size": 3.2, "mean_absolute_difference_in_changes_between_members_as_percent_of_their_mean_size": 4.9}}}]}